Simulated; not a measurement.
{"formula": "Ba3Sr3Ag4", "space_group": "Amm2", "property": "Bader charges", "method": {"name": "r²SCAN, with Bader's analysis of the density", "program": "our DFT code", "known_error": "In our tests on over 100 crystals, our DFT code's and VASP's mean charges of an element differed by 0.01 e in the median, and by about 0.3 e at most, in perchlorates, where our DFT code's match a calculation with all the electrons."}, "notes": ["Sites are numbered by element in the order of the structure's list, and are given only where an element's atoms differ by 0.05 e or more.", "A Bader charge is not an oxidation state: in a salt it's usually smaller, and in an alloy it also counts how the atoms share the space.", "Our own script averages the atoms' charges, and gives any maximum of the density on a bond between two like atoms of a non-metal or metalloid to those atoms.", "Electrons between the atoms, as in an electride, count as an atom's unless the density has a maximum there."], "values": {"mean_charges_e": {"Ba": 1.01, "Sr": 0.83, "Ag": -1.38}, "charges_of_unlike_sites_e": {"Sr1": 1.2, "Sr2": 0.65, "Ag1": -1.33, "Ag2": -1.4, "Ag3": -1.39}, "mean_basin_volumes_Å3": {"Ba": 34.4, "Sr": 33.1, "Ag": 43.3}}, "structure": {"cell": {"a": 4.814, "b": 12.487, "c": 12.499}, "sites": [["Ba", "2a", 0, 0, 0], ["Ba", "4d", 0, 0.1683, 0.3364], ["Sr", "2a", 0, 0, 0.666], ["Sr", "4e", 0.5, 0.2473, 0.5868], ["Ag", "2b", 0.5, 0, 0.2173], ["Ag", "2b", 0.5, 0, 0.4597], ["Ag", "4e", 0.5, 0.1168, 0.8301]], "relaxed_in": "r²SCAN", "starting_structure": "a calculated one from the Alexandria database"}, "ground_state": {"method": "r²SCAN", "program": "our DFT code", "energy_above_hull_meV_per_atom": 11, "magnetic_order": "none"}, "run_times": {"this_property": ["Our DFT code, r²SCAN single point with Bader charges (10 atoms, 224 k-points): 66 s on 4 vCPUs (AMD EPYC)."]}}